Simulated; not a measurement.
{"material": "amorphous Si₇₁Al₁₉La₁₀ oxynitride with 36% N", "family": "silicate glasses and oxynitrides", "design": {"base": "Si", "second": "Al", "second_percent": 19, "third": "La", "third_percent": 10, "fourth": null, "fourth_percent": 0, "nitrogen": 36}, "nominal_atomic_percent": {"Al": 7.39, "La": 3.89, "N": 22.0, "O": 39.12, "Si": 27.6}, "method": "One cell of this glass, which learned potentials quenched from the melt and DFT then relaxed. One cell's values scatter about the glass's. Springs kept the hot anions from pairing. So fast a quench leaves more disorder than a real glass has, and the composition may really crystallise or unmix. VASP then calculated the cells in r²SCAN+rVV10 at one k-point, without spin. A cell counts as relaxed if no force is over 0.15 eV/Å. A learned potential proposes how the ions follow a strain or a field, and directions in which it slides are pinned. That can leave one cell's modulus a fifth too high. The moduli are Voigt's averages, an upper bound. Neighbours are counted within 1.32 times the cation's usual distance to its three nearest anions, and their means are over the cations. The mean bond length averages each kind of bond's median. The formation energy is from the elements' crystals and molecules, whose runs had their own cutoff and k-meshes, with no correction. The electrons' responses are plain r²SCAN's. The spectrum is of independent electrons on a finer mesh, with the empty bands raised by HSE06's shift. Tauc's line is fitted where α is 30,000 to 200,000 per cm, and no gap is given where it ends well below the cells' lowest transitions. The index is at 633 nm, from ε∞ in a finite field, with that spectrum's dispersion.", "check_against_measurements": {"summary": "Against measurements on dense films and bulk glasses of oxides and oxynitrides, this method's mean error, and its root-mean-square error in a change, were: density 1% low and 5% (45 cases); Young's modulus 18% low and 21% (29 cases); index 1% high and 3% (34 cases); dielectric constant κ 3% low and 37% (76 cases); Tauc gap 13% low and 23% (31 cases, and 1 with no value). Over amorphous materials of all sorts, they were 1% high and 2% for 50 bond lengths, and 1% high and 13% for 53 coordination numbers. No formation energy or thermal conductivity was compared.", "properties": {"density": {"bar": "met", "least_change_taken_as_resolved": "12%"}, "Young's modulus": {"bar": "missed, with an error in a change of 21% (23% among films), against a bar of 11% and 64% for predicting no change", "least_change_taken_as_resolved": "26%"}, "refractive index": {"bar": "missed, with an error in a change of 4.1% among films, against a bar of 3.5% and 19% for predicting no change", "least_change_taken_as_resolved": "7%"}, "dielectric constant κ": {"bar": "missed, with an error in a change of 37% (45% among films), against a bar of 15% and 90% for predicting no change", "least_change_taken_as_resolved": "45%"}, "Tauc gap": {"bar": "missed, with an error in a change of 23%, against a bar of 9% and 39% for predicting no change", "least_change_taken_as_resolved": "26%"}, "mean bond length": {"bar": "missed, with an error in a change of 2.7% among films, against a bar of 2% and 22% for predicting no change", "least_change_taken_as_resolved": "4%"}, "mean coordination number": {"bar": "missed, with an error in a change of 13% (15% among films), against a bar of 10% and 69% for predicting no change", "least_change_taken_as_resolved": "17%"}}}, "atoms_in_the_cell": {"Al": 7, "La": 4, "N": 23, "O": 40, "Si": 29}, "density_g_per_cm3": 3.192, "youngs_modulus_gpa": 118.417, "mean_coordination": 4.25, "mean_bond_length_angstrom": 1.833, "formation_energy_ev_per_atom": -2.301, "static_dielectric_constant": 8.224, "refractive_index": 1.776, "tauc_gap_ev": 4.965, "bulk_modulus_gpa": 85.686, "shear_modulus_gpa": 46.633, "electronic_dielectric_constant": 3.095, "hse06_gap_between_levels_at_gamma_ev": 4.283, "failures": [], "structure_from_the_learned_potential": {"cubic_cell_side_angstrom": 10.949, "positions_angstrom": {"Al": [[0.33, 0.495, 4.44], [5.712, 5.042, 4.274], [3.827, 6.938, 4.341], [4.141, 2.533, 7.617], [10.218, 1.463, 6.739], [1.881, 2.896, 5.351], [3.587, 10.096, 4.165]], "La": [[7.695, 7.133, 10.797], [7.058, 0.24, 10.78], [0.803, 2.555, 9.777], [2.919, 5.703, 7.251]], "N": [[0.868, 8.365, 6.669], [5.837, 8.33, 1.367], [4.821, 7.372, 7.316], [7.872, 4.94, 0.58], [0.494, 10.842, 2.708], [0.748, 2.356, 1.248], [8.91, 9.719, 9.777], [10.405, 5.879, 7.524], [3.1, 9.511, 2.512], [7.576, 5.309, 4.245], [9.531, 0.594, 5.184], [0.959, 9.75, 9.356], [1.996, 6.434, 0.439], [3.413, 8.806, 10.837], [9.928, 6.622, 1.27], [2.278, 7.41, 8.76], [2.506, 2.479, 3.644], [3.361, 8.498, 5.283], [6.696, 5.796, 8.765], [3.555, 2.579, 5.973], [3.238, 9.838, 7.749], [5.524, 3.843, 10.472], [0.798, 8.773, 0.99]], "O": [[1.677, 4.552, 2.23], [5.267, 3.375, 3.966], [4.257, 6.114, 9.933], [7.338, 0.453, 3.161], [0.891, 8.444, 3.873], [10.31, 4.553, 10.434], [9.602, 4.2, 2.458], [3.364, 2.769, 1.074], [5.058, 10.766, 9.78], [4.494, 4.161, 8.134], [3.118, 1.551, 8.755], [4.595, 0.765, 4.012], [5.556, 9.517, 3.741], [7.837, 2.266, 10.65], [7.706, 7.972, 3.66], [7.25, 7.076, 6.235], [0.739, 1.662, 5.75], [6.094, 2.964, 1.624], [9.644, 7.108, 5.26], [1.983, 0.157, 0.433], [9.869, 4.341, 5.088], [5.485, 9.862, 6.303], [7.576, 10.706, 7.711], [5.224, 1.055, 7.632], [5.436, 6.861, 3.639], [6.886, 1.109, 5.596], [4.213, 5.095, 1.667], [9.337, 8.597, 7.357], [10.46, 0.49, 10.948], [2.73, 6.748, 3.063], [10.38, 0.69, 8.332], [8.188, 2.684, 3.985], [5.218, 10.842, 1.545], [7.041, 8.308, 8.573], [4.225, 5.487, 5.217], [1.899, 10.476, 4.978], [10.177, 3.133, 7.394], [10.816, 7.05, 9.85], [1.35, 4.657, 8.931], [1.226, 4.374, 6.049]], "Si": [[5.785, 0.064, 3.063], [10.376, 10.534, 9.564], [4.294, 8.821, 6.785], [10.592, 4.444, 6.513], [4.012, 0.171, 8.642], [8.265, 9.325, 8.292], [0.613, 0.717, 1.246], [0.361, 7.172, 0.521], [8.068, 6.847, 4.843], [4.71, 3.665, 1.019], [8.121, 1.173, 4.494], [5.33, 5.019, 9.3], [4.339, 9.273, 1.284], [1.849, 9.579, 10.835], [2.042, 2.98, 2.094], [2.681, 5.737, 1.839], [6.228, 8.126, 2.996], [1.335, 9.318, 2.528], [0.019, 5.566, 9.198], [10.284, 7.445, 6.728], [1.779, 8.861, 8.149], [1.635, 8.856, 5.252], [9.502, 5.02, 1.036], [6.413, 7.029, 7.656], [4.064, 2.416, 4.387], [8.797, 4.168, 3.878], [6.338, 0.19, 6.773], [7.038, 3.523, 0.316], [3.057, 7.171, 10.218]]}}, "structure_relaxed_by_dft": {"cubic_cell_side_angstrom": 10.946, "positions_angstrom": {"Al": [[0.312, 0.478, 4.448], [5.712, 5.061, 4.254], [3.826, 6.949, 4.316], [4.14, 2.524, 7.612], [10.204, 1.463, 6.739], [1.872, 2.893, 5.344], [3.582, 10.109, 4.172]], "La": [[7.68, 7.12, 10.794], [7.052, 0.24, 10.806], [0.804, 2.54, 9.781], [2.927, 5.681, 7.231]], "N": [[0.871, 8.35, 6.667], [5.858, 8.372, 1.363], [4.824, 7.36, 7.309], [7.882, 4.926, 0.593], [0.493, 10.837, 2.715], [0.742, 2.36, 1.25], [8.897, 9.71, 9.794], [10.407, 5.875, 7.53], [3.099, 9.517, 2.514], [7.575, 5.327, 4.22], [9.516, 0.582, 5.188], [0.953, 9.736, 9.357], [2.0, 6.416, 0.417], [3.407, 8.796, 10.829], [9.936, 6.605, 1.284], [2.278, 7.392, 8.741], [2.509, 2.494, 3.642], [3.358, 8.493, 5.283], [6.711, 5.786, 8.757], [3.545, 2.581, 5.972], [3.242, 9.827, 7.748], [5.534, 3.85, 10.476], [0.8, 8.763, 0.995]], "O": [[1.681, 4.56, 2.229], [5.27, 3.39, 3.957], [4.267, 6.112, 9.912], [7.333, 0.459, 3.154], [0.892, 8.436, 3.874], [10.322, 4.549, 10.443], [9.618, 4.178, 2.469], [3.361, 2.777, 1.067], [5.054, 10.764, 9.788], [4.505, 4.151, 8.126], [3.112, 1.551, 8.753], [4.585, 0.781, 4.016], [5.538, 9.536, 3.738], [7.851, 2.253, 10.647], [7.705, 8.008, 3.677], [7.258, 7.078, 6.236], [0.728, 1.662, 5.745], [6.096, 2.931, 1.615], [9.646, 7.116, 5.259], [1.981, 0.159, 0.438], [9.849, 4.346, 5.104], [5.492, 9.846, 6.297], [7.577, 10.695, 7.7], [5.216, 1.044, 7.626], [5.44, 6.88, 3.625], [6.865, 1.113, 5.589], [4.225, 5.099, 1.66], [9.341, 8.591, 7.377], [10.463, 0.494, 10.945], [2.733, 6.766, 3.037], [10.377, 0.683, 8.33], [8.176, 2.688, 3.995], [5.197, 10.864, 1.542], [7.032, 8.302, 8.575], [4.215, 5.494, 5.188], [1.888, 10.475, 4.981], [10.177, 3.128, 7.41], [10.82, 7.044, 9.856], [1.351, 4.63, 8.923], [1.219, 4.373, 6.046]], "Si": [[5.774, 0.091, 3.059], [10.367, 10.527, 9.567], [4.296, 8.81, 6.781], [10.584, 4.441, 6.524], [4.007, 0.163, 8.644], [8.258, 9.32, 8.305], [0.61, 0.722, 1.257], [0.366, 7.161, 0.533], [8.07, 6.859, 4.837], [4.716, 3.658, 1.016], [8.113, 1.173, 4.496], [5.341, 5.009, 9.291], [4.331, 9.287, 1.279], [1.845, 9.577, 10.836], [2.039, 2.986, 2.093], [2.685, 5.739, 1.825], [6.233, 8.155, 2.998], [1.337, 9.315, 2.53], [0.031, 5.56, 9.203], [10.282, 7.442, 6.731], [1.78, 8.852, 8.148], [1.633, 8.851, 5.252], [9.511, 5.008, 1.049], [6.414, 7.021, 7.65], [4.06, 2.439, 4.387], [8.791, 4.171, 3.881], [6.335, 0.184, 6.766], [7.047, 3.511, 0.315], [3.062, 7.164, 10.199]]}}, "run_times": ["melt and quench on the learned potential PET-MAD-S 1.6 (with VASP's single points, to correct its pressure), 6 runs (98 to 103 atoms): 6,303 to 10,923 s each on 4 vCPUs (AMD EPYC).", "r²SCAN+rVV10 relaxation in VASP, 6 runs (98 to 103 atoms): 211 to 683 s each on 16 vCPUs (AMD EPYC, Intel Xeon).", "r²SCAN response to a field in VASP, 4 runs (98 to 103 atoms): 906 to 1,676 s each on 16 vCPUs (AMD EPYC, Intel Xeon).", "r²SCAN+rVV10 force constants in VASP, 4 runs (98 to 103 atoms): 404 to 1,008 s each on 16 vCPUs (AMD EPYC, Intel Xeon).", "r²SCAN+rVV10 elastic constants in VASP, 6 runs (98 to 103 atoms): 736 to 1,356 s each on 16 vCPUs (AMD EPYC, Intel Xeon).", "HSE06 levels in VASP, 4 runs (98 to 103 atoms): 145 to 306 s each on 16 vCPUs (AMD EPYC).", "r²SCAN optical spectrum in VASP, 4 runs (98 to 103 atoms): 530 to 855 s each on 16 vCPUs (AMD EPYC, Intel Xeon)."]}